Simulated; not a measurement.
{"formula": "CsTmZnSe3", "space_group": "Cmcm", "property": "point defect", "of": {"defect": "Ni on Zn's site"}, "method": {"name": "DD-RSH-CAM supercell at one k-point, with the atoms held where r²SCAN+rVV10 left them after a search in PBEsol, and corrected for its size", "program": "VASP 6.6.1, with our DFT code for the band gap and the permittivities, and pydefect 0.10.1 for the correction", "known_error": "Only four levels of V to Ni in semiconductors were checked, which were 0.5 eV from measured ones on average and up to 1.2."}, "notes": ["Charges from +2 to −2 were calculated, in a supercell of 48 atoms whose images lie 10.0 Å apart. There, at one mean-value k-point, away from Γ, VASP relaxed 23 defect structures with PBEsol, and then, with r²SCAN+rVV10, the best at each charge that the defect held. A relaxation stops, often at its first step in the second functional, once it is predicted to gain under 4 meV more in the first or 8 meV in the second, and that gain is counted. One that runs out of steps may have up to 50 meV left. The size correction (after Kumagai and Oba) uses a static permittivity of 6.7 to 12.2 by axis.", "Where Ni has a partly filled d or f shell, its levels are less sure, since its structures and spins come from semilocal functionals, and a hybrid too can misplace such a shell.", "An electron that might trap itself beside it wasn't sought. Only the nearest neighbours are listed, so longer bonds may be left out.", "The remaining notes are on the crystal's structure and ground state.", "Tm is calculated as trivalent, with its 4f electrons held in the core, so their moment and levels are left out. Its PAW file is pslibrary's, regenerated with an added f projector that was set by agreement with VASP.", "Tm's empty 4f level may really lie below the conduction band, and narrow the gap.", "The gap in r²SCAN+rVV10 is usually too narrow, unless a real 4f level lies inside it."], "caution": "Some of these results are doubtful; see the notes after them.", "values": {"host_band_gap_eV": 3.66, "stable_charges": [0, -1], "transition_levels": [{"charges": "0/-1", "above_valence_band_eV": 3.0, "below_conduction_band_eV": 0.67}]}, "structure": {"cell": {"a": 4.08, "b": 15.806, "c": 10.761}, "sites": [["Cs", "4c", 0, 0.2583, 0.25], ["Tm", "4a", 0, 0, 0], ["Zn", "4c", 0, 0.5407, 0.25], ["Se", "4c", 0, 0.946, 0.25], ["Se", "8f", 0, 0.3822, 0.5556]], "relaxed_in": "r²SCAN+rVV10", "starting_structure": "a measured one from the Crystallography Open Database"}, "ground_state": {"method": "r²SCAN+rVV10", "program": "our DFT code", "energy_above_hull_meV_per_atom": 0, "magnetic_order_without_4f_moments": "none"}, "notes_on_the_results": {"notes": ["VASP then ran DD-RSH-CAM on four of the defect's structures and on the perfect cell, with the atoms held. Those are the states that were stable in r²SCAN or might become so, with any other spin that lay lowest in PBEsol but that neither of the two could hold, and the hybrid hasn't tested any other charge. The valence-band top is the perfect cell's highest level, moved by r²SCAN's step from its k-point to the true top, and the gap of 3.7 eV is DD-RSH-CAM's by our DFT code. The 4f electrons of Tm are held in the core, so any band edge, level or trapping that they would bring is left out. DD-RSH-CAM's share of exact exchange falls from 100% at short range to 20% at long range, which is the inverse of the crystal's electronic permittivity, and is half way between at 0.4 Å.", "As the Fermi level rises through the gap, the defect's charge goes from 0 to −1. (0/−1) lies 3.00 eV above the valence-band top and 0.67 eV below the conduction-band bottom. No positive state was found to be stable in the gap (though the crossing (+1/0) lies only 0.19 eV inside the valence band).", "Counting from the valence-band top, the study from r²SCAN+rVV10's energies, in HSE06's gap of 3.1 eV, has (+1/0) at 0.26 eV; (0/−1) at 1.51 eV; (−1/−2) at 2.57 eV. That puts (+1/0) 2.80 eV, (0/−1) 1.55 eV and (−1/−2) 0.50 eV below HSE06's conduction-band bottom.", "At a charge of 0, with two unpaired electrons and 96% of the atoms' spin on one Ni, it has 4 Se at 2.39 to 2.48 Å, where Zn had 4 Se at 2.42 to 2.53 Å. At a charge of −1, with one unpaired electron and 98% of the atoms' spin on one Ni, it has 4 Se at 2.43 to 2.50 Å, where Zn had 4 Se at 2.42 to 2.53 Å.", "At a charge of +1, DD-RSH-CAM leaves a force of 1.1 eV/Å, net of any in the perfect cell, on an atom of a localised state that misses being stable by 0.19 eV, so that state might gain up to some tenths of an eV by relaxing."]}, "run_times": {"this_property": ["Our DFT code, r²SCAN DFPT permittivity and Born charges with their ground state (12 atoms, 81 k-points, 768-point k-mesh for the field's response in a reduced basis): 7.5 min on 16 vCPUs (AMD EPYC).", "Our DFT code, RPA@r²SCAN dielectric matrix at one q-point with its ground state (12 atoms, 3 k-points, 1,447 empty bands, 150 eV screening cutoff): 61 s on 16 vCPUs (Intel Xeon).", "Our DFT code, DD-RSH-CAM single point (12 atoms, 48 k-points): 2.6 min on 16 vCPUs (Intel Xeon).", "Our DFT code, DD-RSH-CAM's screened stand-in single point with band energies (12 atoms, 48 k-points, bands at 1 k-point): 3.5 min on 16 vCPUs (Intel Xeon).", "Our DFT code, r²SCAN single point, 2 runs (12 atoms): 14 s (48 k-points) and 20 s (120 k-points) on 4 vCPUs (Intel Xeon).", "Our DFT code, r²SCAN single point with band energies (12 atoms, 48 k-points, bands at 52 k-points): 13 s on 16 vCPUs (Intel Xeon).", "Our DFT code, r²SCAN single point with band energies, 2 runs (12 atoms): 13 s (48 k-points, bands at 8 k-points) and 27 s (81 k-points, bands at 4 k-points) on 4 vCPUs (Intel Xeon).", "Our DFT code, HSE06 single point with band energies (12 atoms, 48 k-points, bands at 1 k-point): 2.8 min on 16 vCPUs (Intel Xeon).", "Our DFT code, r²SCAN DFPT Γ-point phonons, permittivity and Born charges with their ground state (12 atoms, 81 k-points, 768-point k-mesh for the field's response in a reduced basis): 26 min on 16 vCPUs (Intel Xeon).", "pydefect, finite-size charge corrections, 26 runs: 2 to 5 s each on 4 vCPUs, summing to 76 s.", "Its runs, timed or not, include those on the perfect crystal, and the semilocal search for the defect's structures."]}}